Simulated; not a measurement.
{"material": "amorphous SiO₂/largely crystalline HfO₂ with an oxide layer of 50% Al and 50% La", "family": "dipole layers between amorphous silica and largely crystalline hafnia", "design": {"dopant": "Al", "codopant": "La", "share": 50}, "added_cations_1e14_per_cm2": {"Al": 3.63, "La": 3.63}, "method": "Learned potentials made this structure. NEP89 quenched the two films, and PET-MAD relaxed them, and then, with every mass set to 25 u, melted the middle of the stack at 5000 K, held it at 3200 K for 4.5 ps, cooled it to 1400 K in 9 ps and then to 100 K, and relaxed it. r²SCAN at 500 eV (PAW, Γ point, dipole correction) then relaxed it for up to 12 steps, towards 0.12 eV/Å. Atoms tagged 0 stayed where the potentials put them, and those tagged 2 moved as one body. The undoped stacks' and crystalline oxides' values were calculated beforehand in the DFT code, with the same PAW files. A threshold shift is the vacuum step of a blank, which is the same stack with a layer of HfO₂, less this stack's.", "check_against_measurements": "This method missed its check: for six elements, differences between mean shifts were 0.32 V off, where 0.25 was allowed and predicting no change gives 0.44. That supports a large change's direction, and not its size. The other quantities are unchecked. Measured with Al alone, in other stacks: +40 mV for each 10¹⁴/cm² (Suarez-Segovia et al., IEEE Electron Device Letters), and +0.12 V for 0.56 nm of its oxide (Zheng et al., IEEE Transactions on Electron Devices, 2022).", "limits": "There is no silicon channel, gate metal or fixed charge, and the layer was put at the interface by hand. The potentials have no explicit long-range electrostatics. PET-MAD's energies favour large dipoles more than r²SCAN's do, so it probably exaggerates differences between layers. The slab's free faces can set its gap. The melt's height is fixed by an assumed volume for each oxide, which the added thickness mostly repeats.", "note": "This is one small glass. Its step scatters from glass to glass by 0.6 to 1.2 V, depending on the layer, so only the mean of many is a prediction. A state's shares are as the DFT code divides it among the atoms, and another division would give other shares.", "zero_of_the_shifts": "The blank only adds HfO₂ to HfO₂, which should shift nothing, yet its vacuum step lies 0.26 ± 0.05 V from that of the stack with no layer, for an unknown cause. So the zero of these shifts is unsure by about that much, and those from the blank were mostly more negative than the measured ones.", "threshold_shift_of_all_cells_V": {"mean": -0.405, "standard_error": 0.08, "cells": 128, "mean_from_the_stack_with_no_layer": -0.14}, "r2SCAN": {"vacuum_step_hafnia_less_silica_eV": 0.348, "slab_gap_eV": 3.57, "highest_filled_state_shares": {"O": 0.95, "Si": 0.0, "Hf": 0.02, "Al": 0.02, "La": 0.0}, "lowest_empty_state_shares": {"O": 0.66, "Si": 0.32, "Hf": 0.0, "Al": 0.0, "La": 0.02}, "threshold_shift_V": -1.699, "largest_force_left_eV_per_angstrom": 0.321, "dopants": {"Al": {"effective_coordination_number": 4.1, "oxygen_bond_angstrom": 1.787, "share_of_its_oxygens_on_Si": 0.12, "share_of_its_oxygens_on_Hf": 0.62}, "La": {"effective_coordination_number": 5.31, "oxygen_bond_angstrom": 2.425, "share_of_its_oxygens_on_Si": 0.06, "share_of_its_oxygens_on_Hf": 0.78}}, "Si_O_Si_bridges": 46, "oxygens_on_one_Si": 3, "O_O_bonds": 0}, "structure_from_the_learned_potentials": {"cell_angstrom": [10.5, 10.5, 29.0], "elements": "O O O O Si O O Si O Si O Si O O O O O Si Si O O Si Si Si O Si O O O Si O O O Si Si O O O Si O Si O O Si O Si O O Si O O O O O Si O O O O O O Si O Si Si O O O Si O O Si O O Hf O O O O O Hf O Hf Hf O O O Hf Hf O Hf Hf O O Hf Hf O O O O O O O O O Hf O O Hf Hf O O O O O O O Hf O O O Hf Hf Hf O Hf Hf O O O Hf O O O Hf O O O Hf O Hf O Hf O O Al La O O La O O Al O O La Al Al O O O La O O", "tags": "11101010110011101010101001111111010100000111000000000001100111001111000111221212221211212222211111112212122121221211212111211122221221122111212211111111111111111111", "positions_angstrom": [[2.275, 5.845, 11.449], [7.695, 8.382, 9.663], [9.893, 2.502, 12.063], [5.884, 2.443, 5.603], [0.79, 1.868, 11.48], [0.564, 1.267, 5.518], [8.371, 1.897, 15.523], [8.22, 1.629, 8.403], [8.792, 6.086, 9.575], [3.568, 5.384, 10.61], [4.979, 0.571, 7.369], [3.121, 4.092, 7.786], [7.082, 8.74, 16.319], [0.449, 9.637, 9.578], [1.396, 6.735, 13.764], [8.508, 2.124, 5.364], [9.165, 9.378, 11.566], [9.2, 8.319, 5.981], [1.703, 9.341, 8.655], [8.0, 7.351, 5.375], [5.782, 0.91, 9.963], [5.835, 0.018, 8.622], [7.748, 8.644, 11.263], [1.862, 1.843, 8.881], [3.276, 1.653, 5.735], [4.285, 7.89, 9.136], [8.447, 2.183, 9.877], [3.146, 4.97, 9.122], [10.173, 5.914, 11.869], [1.098, 6.646, 12.194], [8.106, 4.352, 11.5], [1.026, 8.169, 11.635], [7.012, 6.582, 7.652], [8.704, 5.842, 11.192], [3.934, 6.487, 6.273], [2.982, 8.852, 9.451], [9.583, 1.3, 7.6], [5.411, 6.386, 5.579], [4.66, 1.943, 6.553], [0.157, 7.94, 5.331], [6.974, 6.236, 6.05], [0.822, 0.299, 11.93], [3.098, 1.617, 9.799], [8.432, 2.736, 11.392], [1.915, 0.639, 7.789], [9.534, 1.0, 5.997], [1.792, 3.168, 7.918], [2.84, 7.321, 5.414], [8.152, 7.243, 8.612], [7.395, 0.229, 8.215], [2.162, 9.77, 5.528], [4.149, 7.168, 7.715], [7.429, 4.682, 5.732], [3.195, 5.057, 6.498], [1.643, 8.293, 5.911], [4.716, 1.385, 12.215], [4.466, 6.773, 10.322], [9.048, 9.944, 5.73], [7.467, 2.858, 7.645], [7.786, 7.08, 11.841], [10.216, 4.285, 15.006], [6.092, 0.805, 11.535], [4.41, 3.12, 7.642], [1.981, 0.748, 6.144], [3.719, 2.745, 12.222], [0.566, 1.95, 9.864], [5.428, 8.997, 8.94], [4.214, 4.088, 11.371], [7.337, 3.072, 6.037], [9.196, 7.953, 7.584], [1.437, 8.235, 7.508], [0.234, 9.493, 11.218], [2.173, 0.807, 17.954], [0.394, 8.633, 20.001], [2.117, 0.552, 23.241], [0.365, 6.95, 23.665], [5.57, 8.75, 18.207], [2.121, 9.798, 21.656], [9.448, 3.396, 17.675], [5.618, 9.806, 21.653], [9.116, 0.553, 23.239], [5.618, 7.279, 21.854], [9.167, 9.989, 19.503], [5.617, 0.556, 23.237], [0.27, 6.811, 16.252], [5.78, 0.501, 15.199], [5.617, 2.029, 21.847], [2.378, 10.322, 16.079], [7.368, 8.392, 22.137], [7.368, 4.51, 23.61], [5.617, 5.805, 23.242], [0.369, 3.138, 22.139], [3.869, 4.509, 23.613], [9.184, 8.508, 18.037], [7.282, 7.477, 18.298], [0.458, 2.038, 18.338], [7.266, 1.819, 12.072], [2.015, 8.706, 18.02], [9.43, 0.664, 17.793], [5.438, 3.491, 18.028], [0.368, 4.508, 23.61], [9.118, 7.274, 21.844], [0.408, 0.67, 19.849], [7.371, 6.952, 23.664], [7.408, 8.657, 19.995], [7.368, 3.142, 22.136], [2.118, 7.271, 21.851], [3.948, 3.064, 13.824], [3.866, 8.39, 22.141], [9.003, 4.732, 19.394], [7.368, 9.76, 23.612], [0.366, 9.758, 23.607], [7.438, 3.456, 19.867], [2.118, 2.021, 21.849], [7.408, 0.625, 19.542], [5.368, 0.686, 17.787], [3.865, 6.951, 23.669], [5.621, 4.857, 19.511], [9.119, 2.024, 21.849], [5.565, 6.29, 17.916], [3.799, 3.439, 19.997], [2.142, 4.821, 19.513], [3.867, 3.142, 22.138], [3.864, 7.443, 18.317], [8.551, 5.925, 17.624], [2.121, 10.008, 19.613], [2.117, 5.802, 23.242], [5.617, 4.557, 21.655], [3.867, 1.701, 23.665], [3.869, 9.759, 23.614], [3.888, 2.163, 18.303], [7.366, 1.703, 23.662], [9.115, 9.802, 21.654], [3.774, 8.636, 19.996], [5.642, 10.155, 19.621], [9.118, 4.551, 21.653], [0.367, 1.699, 23.668], [2.131, 3.443, 17.991], [0.461, 7.38, 18.167], [0.267, 5.88, 19.485], [9.117, 5.804, 23.236], [0.338, 3.39, 19.945], [0.368, 8.387, 22.136], [2.12, 4.55, 21.657], [3.88, 5.972, 19.803], [5.541, 9.74, 16.471], [2.163, 3.817, 15.544], [3.872, 0.718, 19.836], [7.358, 5.991, 19.786], [7.294, 2.1, 17.685], [6.605, 9.716, 11.782], [3.903, 9.033, 16.338], [0.512, 7.809, 14.834], [0.765, 9.432, 15.396], [0.764, 2.041, 16.127], [8.754, 5.976, 15.339], [4.408, 1.506, 14.72], [9.734, 2.868, 15.859], [3.012, 0.496, 14.421], [3.711, 2.227, 16.24], [9.31, 7.942, 14.378], [8.793, 10.03, 15.538], [2.294, 6.157, 17.89], [2.07, 2.625, 12.138]]}, "structure_after_r2SCAN": {"cell_angstrom": [10.5, 10.5, 29.0], "elements": "O O O O Si O O Si O Si O Si O O O O O Si Si O O Si Si Si O Si O O O Si O O O Si Si O O O Si O Si O O Si O Si O O Si O O O O O Si O O O O O O Si O Si Si O O O Si O O Si O O Hf O O O O O Hf O Hf Hf O O O Hf Hf O Hf Hf O O Hf Hf O O O O O O O O O Hf O O Hf Hf O O O O O O O Hf O O O Hf Hf Hf O Hf Hf O O O Hf O O O Hf O O O Hf O Hf O Hf O O Al La O O La O O Al O O La Al Al O O O La O O", "tags": "11101010110011101010101001111111010100000111000000000001100111001111000111221212221211212222211111112212122121221211212111211122221221122111212211111111111111111111", "positions_angstrom": [[2.236, 5.874, 11.451], [7.667, 8.388, 9.637], [9.882, 2.523, 12.056], [5.884, 2.443, 5.603], [0.783, 1.881, 11.483], [0.564, 1.267, 5.518], [8.034, 1.746, 15.441], [8.22, 1.629, 8.403], [8.785, 6.08, 9.553], [3.539, 5.393, 10.637], [4.979, 0.571, 7.369], [3.121, 4.092, 7.786], [6.64, 8.529, 16.251], [0.418, 9.669, 9.539], [1.234, 6.802, 13.745], [8.508, 2.124, 5.364], [9.117, 9.399, 11.522], [9.2, 8.319, 5.981], [1.687, 9.349, 8.656], [8.0, 7.351, 5.375], [5.784, 0.914, 9.955], [5.835, 0.018, 8.622], [7.706, 8.645, 11.244], [1.862, 1.843, 8.881], [3.276, 1.653, 5.735], [4.267, 7.892, 9.142], [8.461, 2.175, 9.87], [3.153, 4.944, 9.142], [10.136, 5.89, 11.819], [1.029, 6.667, 12.17], [8.064, 4.346, 11.462], [0.953, 8.158, 11.533], [7.012, 6.582, 7.652], [8.665, 5.838, 11.169], [3.934, 6.487, 6.273], [2.964, 8.851, 9.444], [9.583, 1.3, 7.6], [5.411, 6.386, 5.579], [4.66, 1.943, 6.553], [0.157, 7.94, 5.331], [6.974, 6.236, 6.05], [0.787, 0.305, 11.886], [3.115, 1.57, 9.75], [8.419, 2.736, 11.383], [1.915, 0.639, 7.789], [9.534, 1.0, 5.997], [1.792, 3.168, 7.918], [2.84, 7.321, 5.414], [8.152, 7.243, 8.612], [7.395, 0.229, 8.215], [2.162, 9.77, 5.528], [4.149, 7.168, 7.715], [7.429, 4.682, 5.732], [3.195, 5.057, 6.498], [1.643, 8.293, 5.911], [4.697, 1.435, 12.191], [4.44, 6.775, 10.32], [9.048, 9.944, 5.73], [7.467, 2.858, 7.645], [7.732, 7.071, 11.781], [9.95, 4.13, 15.05], [6.057, 0.822, 11.537], [4.41, 3.12, 7.642], [1.981, 0.748, 6.144], [3.702, 2.782, 12.308], [0.579, 1.978, 9.863], [5.404, 9.003, 8.925], [4.186, 4.134, 11.45], [7.337, 3.072, 6.037], [9.196, 7.953, 7.584], [1.437, 8.235, 7.508], [0.187, 9.508, 11.178], [1.732, 0.493, 17.916], [-0.072, 8.336, 19.93], [1.683, 0.262, 23.182], [-0.07, 6.66, 23.606], [5.06, 8.442, 18.08], [1.686, 9.508, 21.598], [9.063, 3.168, 17.629], [5.184, 9.516, 21.594], [8.682, 0.263, 23.18], [5.183, 6.989, 21.795], [8.727, 9.736, 19.458], [5.183, 0.266, 23.178], [-0.03, 6.709, 16.158], [5.493, 0.386, 15.228], [5.183, 1.739, 21.788], [1.959, 10.465, 15.823], [6.934, 8.102, 22.078], [6.934, 4.22, 23.551], [5.183, 5.515, 23.183], [-0.065, 2.848, 22.08], [3.434, 4.219, 23.554], [8.742, 8.292, 17.967], [6.843, 7.219, 18.221], [0.038, 1.732, 18.309], [7.256, 1.817, 12.052], [1.636, 8.246, 18.053], [8.982, 0.433, 17.75], [4.99, 3.2, 17.963], [-0.067, 4.218, 23.551], [8.684, 6.984, 21.785], [-0.019, 0.362, 19.807], [6.936, 6.662, 23.605], [6.928, 8.353, 19.91], [6.934, 2.852, 22.077], [1.683, 6.981, 21.792], [3.907, 3.047, 13.907], [3.432, 8.1, 22.082], [8.612, 4.453, 19.348], [6.934, 9.47, 23.553], [-0.068, 9.468, 23.548], [7.012, 3.185, 19.777], [1.683, 1.731, 21.79], [6.965, 0.322, 19.487], [4.959, 0.415, 17.771], [3.431, 6.661, 23.61], [5.224, 4.539, 19.451], [8.684, 1.734, 21.79], [5.157, 5.967, 17.865], [3.4, 3.141, 19.952], [1.723, 4.502, 19.485], [3.433, 2.852, 22.08], [3.432, 7.083, 18.314], [8.298, 5.768, 17.588], [1.698, 9.673, 19.538], [1.683, 5.512, 23.183], [5.183, 4.267, 21.596], [3.433, 1.411, 23.606], [3.435, 9.469, 23.555], [3.461, 1.835, 18.296], [6.932, 1.413, 23.603], [8.681, 9.512, 21.595], [3.39, 8.34, 19.958], [5.191, 9.825, 19.556], [8.684, 4.261, 21.594], [-0.067, 1.409, 23.609], [1.707, 3.092, 18.027], [-0.049, 7.11, 18.126], [-0.1, 5.582, 19.414], [8.683, 5.514, 23.177], [-0.102, 3.095, 19.905], [-0.066, 8.097, 22.077], [1.686, 4.26, 21.599], [3.439, 5.678, 19.776], [5.085, 9.554, 16.41], [1.791, 3.853, 15.75], [3.431, 0.402, 19.805], [6.957, 5.706, 19.674], [6.88, 1.829, 17.633], [6.565, 9.718, 11.772], [3.396, 9.123, 16.167], [0.204, 7.771, 14.791], [0.356, 9.427, 15.265], [0.406, 1.834, 16.099], [8.459, 5.846, 15.275], [4.146, 1.414, 14.724], [9.397, 2.687, 15.834], [2.746, 0.522, 14.166], [3.252, 1.94, 16.218], [9.003, 7.794, 14.293], [8.353, 9.868, 15.492], [1.958, 5.679, 17.703], [2.068, 2.649, 12.092]]}, "run_times": ["melt and quench of 2 cells with the learned potential PET-MAD, 64 runs (164 atoms): 2,289 to 4,539 s each on 4 vCPUs (AMD EPYC, Intel Xeon).", "r²SCAN relaxation, 128 runs (164 atoms): 127 to 995 s each on 16 vCPUs (AMD EPYC, Intel Xeon).", "HSE06 single point, 4 runs (164 atoms): 463 to 758 s each on 16 vCPUs (AMD EPYC)."]}